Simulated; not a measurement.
{"formula": "PbS", "space_group": "P6_3mc", "property": "band gap under pressure", "method": {"name": "r²SCAN+rVV10, from cells of slightly less and more volume with the shape and atoms relaxed, at 0 K", "program": "dft", "known_error": "In our tests of r²SCAN on nine mostly stiff crystals without moments, the gap's dE/d ln V was on average 1.0 eV from the measured one and its dE/dP 7 meV per GPa, though a soft crystal's error per GPa can be many times that."}, "notes": ["The remaining notes are on the crystal's structure and ground state.", "The ground state's two gaps alone don't show whether spin–orbit coupling has inverted the bands.", "Without spin–orbit coupling, the gap in r²SCAN+rVV10 of a compound of Pb, Bi or Po can be far wider than the real one, as it is in PbTe and Bi₂Te₃.", "With spin–orbit coupling a gap in r²SCAN+rVV10 is usually too narrow, unless the bands are inverted, so it needn't be nearer the real one than the gap without."], "caution": "Some of these results are doubtful; see the notes after them.", "values": {"gap_slope_with_pressure_meV_per_GPa": -190, "gap_slope_with_log_volume_eV": 7.15, "least_direct_gap_slope_with_log_volume_eV": 8.73, "hydrostatic_bulk_modulus_GPa": 37.6}, "measured": ["Measured on PbS (Fm-3m): bulk modulus 52.9 GPa.", "Measured on PbS (Fm-3m): bulk modulus 52.8 GPa.", "Measured on PbS (galena, Fm-3m): bulk modulus 58.6 GPa (298 K, adiabatic, from single-crystal constants).", "Measured on PbS (Fm-3m): pressure slope of the gap -91.5 meV/GPa (conduction minimum at L).", "Measured on PbS (Fm-3m): pressure slope of the gap -91 meV/GPa (295 K, direct gap, optical absorption edge)."], "structure": {"cell": {"a": 4.085, "c": 7.473}, "sites": [["Pb", "2a", 0, 0, 0], ["S", "2b", "1/3", "2/3", 0.2136]], "relaxed_in": "r²SCAN+rVV10", "starting_structure": "a calculated one from the Open Quantum Materials Database"}, "ground_state": {"method": "r²SCAN+rVV10", "program": "dft", "energy_above_hull_meV_per_atom": 65, "band_gap_eV": 0.52, "band_gap_with_spin_orbit_eV": 0.26, "magnetic_order": "none"}, "notes_on_the_results": {"notes": ["With 2% less and more volume (steps of 0.02 in ln V), and the shape and atoms relaxed, the pressure changes by +0.80 and −0.71 GPa, which is a bulk modulus of 37.6 GPa. Each 1% of volume changes a by 0.25% and c by 0.50%.", "The r²SCAN+rVV10 gap changes by −151 meV when squeezed and by +135 meV when stretched, so dE/d ln V is 7.15 eV and dE/dP is −190.1 meV per GPa.", "The least direct gap changes by −191 meV when squeezed and by +158 meV when stretched, so its dE/d ln V is 8.73 eV and its dE/dP is −232.0 meV per GPa.", "Spin–orbit coupling may invert the bands, and these values, which leave it out, could then be far off.", "The remaining notes are on the crystal's structure and ground state.", "The crystal lies 65 meV per atom above another structure of this formula, a measured one (COD 9013402) in space group Fm-3m."]}, "run_times": {"this_property": ["r²SCAN+rVV10 relaxation in a fixed cell, 7 runs (4 atoms, 405 k-points): from 9 s (1 step) to 12 s (3 steps) on 4 vCPUs (AMD EPYC), summing to 74 s.", "r²SCAN+rVV10 single point with band energies, 3 runs (4 atoms, bands at 42 k-points): from 7 s (320 k-points) to 8 s (256 k-points) on 4 vCPUs (AMD EPYC), summing to 22 s.", "Together these used 6.4 vCPU-minutes."]}}